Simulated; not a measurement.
{"formula": "Ba3AlP3", "space_group": "P2_1/c", "property": "relaxed structure and formation energy", "method": {"name": "r²SCAN+rVV10", "program": "dft"}, "notes": ["A learned potential took the relaxation's first steps, and DFT finished it. No distortion of lower symmetry was looked for, except any that an order of spins or orbitals brings, so the crystal may be unstable against one.", "The hull is built from a list of measured and predicted phases of these elements, in the same method. Most of those were relaxed by a learned potential and then loosely by DFT, which in a few left the potential's cell as it was.", "A label such as Ba1 counts that element's sites, in the structure's order.", "The formation energy is relative to bcc Ba, fcc Al and black P (measured enthalpies usually start from red P or else from white P, which lies higher).", "The gap in r²SCAN+rVV10 is typically 20 to 30% too narrow, by our tests."], "values": {"formation_energy_eV_per_atom": -1.25, "energy_above_hull_meV_per_atom": 0, "cohesive_energy_eV_per_atom": 4.26, "band_gap_eV": 1.51, "gap_is_direct": false, "least_direct_gap_eV": 1.6, "density_g_per_cm3": 4.16, "volume_Å3_per_atom": 30.34, "magnetic_order": "none", "dimensions_of_bonding": 3, "is_polar": false, "nearest_neighbours_Å": {"Al–P": 2.4, "Ba–P": 3.13}, "neighbours": {"Ba1": "6 P at 3.20 to 3.69 Å and 2 Al at 3.45 and 3.46 Å [BaP₆ octahedron, uneven bonds, angles 62 to 112°]", "Ba2": "6 P at 3.13 to 3.71 Å and 1 Al at 3.37 Å [BaP₆ octahedron, uneven bonds, angles 69 to 105°]", "Ba3": "6 P at 3.20 to 3.62 Å [BaP₆ octahedron, uneven bonds, angles 72 to 98°]", "Al": "4 P at 2.40 to 2.50 Å [AlP₄ tetrahedron, angles 95 to 116°]", "P1": "2 Al at 2.42 and 2.50 Å (85° apart) and 6 Ba at 3.30 to 3.71 Å", "P2 and P3": "1 Al at 2.40 to 2.41 Å and 6 Ba at 3.13 to 3.62 Å"}, "shortest_distances_of_other_pairs_Å": {"Al–Al": 3.31, "Ba–Ba": 3.87}, "lowest_mixture_of_other_formulas": [{"formula": "Ba3Al2P4", "space_group": "Pnma", "share_of_atoms": 0.643, "formation_energy_eV_per_atom": -1.192, "structure_is_from": "the Materials Project"}, {"formula": "Ba3P2", "space_group": "I-42d", "share_of_atoms": 0.357, "formation_energy_eV_per_atom": -1.259, "structure_is_from": "the Materials Project"}], "energy_above_that_mixture_meV_per_atom": -34}, "measured": ["Measured on Ba3AlP3 (Cmce): volume 30.23 Å³/atom (200 K, diffraction)."], "structure": {"cell": {"a": 8.82, "b": 7.769, "c": 12.578, "beta": 99.68}, "sites": [["Ba", "4e", 0.0936, 0.1737, 0.1259], ["Ba", "4e", 0.2932, 0.7321, 0.7786], ["Ba", "4e", 0.3972, 0.2334, 0.9208], ["Al", "4e", 0.1747, 0.5795, 0.038], ["P", "4e", 0.0602, 0.0712, 0.376], ["P", "4e", 0.2493, 0.6286, 0.5094], ["P", "4e", 0.3829, 0.0654, 0.6511]], "relaxed_in": "r²SCAN+rVV10", "before_relaxation": {"source": "a calculated one from the Alexandria database", "space_group": "P2_1/c", "cell": {"a": 8.954, "b": 7.84, "c": 12.642, "beta": 98.68}, "sites": [["Ba", "4e", 0.0877, 0.1748, 0.1266], ["Ba", "4e", 0.3041, 0.7284, 0.782], ["Ba", "4e", 0.3959, 0.2342, 0.924], ["Al", "4e", 0.172, 0.5812, 0.0409], ["P", "4e", 0.0662, 0.0679, 0.3775], ["P", "4e", 0.2499, 0.6284, 0.5125], ["P", "4e", 0.3766, 0.065, 0.6523]]}}, "notes_on_the_results": {"notes": ["Through its 6 P, Ba1 shares faces with 2 Ba and 2 Al, edges with 6 Ba, and corners with 12 Ba (Ba–P–Ba 107 to 156°) and 3 Al. Through its 6 P, Ba2 shares faces with 2 Ba and 1 Al, edges with 6 Ba and 1 Al, and corners with 12 Ba (Ba–P–Ba 116 to 150°) and 3 Al. Through its 6 P, Ba3 shares faces with 2 Ba, edges with 6 Ba and 2 Al, and corners with 12 Ba (Ba–P–Ba 107 to 156°) and 3 Al. Through its 4 P, Al shares faces with 3 Ba, edges with 3 Ba and 1 Al, and corners with 9 Ba.", "Another structure of this formula, a measured one (COD 1540504) in space group Cmce, lies 1 meV per atom below the crystal, which counts as a tie, and has nearly the same volume.", "No moments survive from a start with parallel spins.", "The band gap is indirect, from a point near k = (0.48, 0.36, −0.01) to Γ. The least direct gap lies at Γ. Here k is in the reciprocal axes of the conventional cell."], "on_the_method": {"known_error": "On compounds with a large volume per atom in our tests, it missed measured formation enthalpies by 0.06 eV per atom and volumes by 1.7% on average. Its competing phases and elements may have used any of our builds. Put on one zero, their energies agreed within 0.13 meV per atom in nine of ten, but about one magnetic run in fifty ended in another state."}}, "run_times": {"relaxation_and_ground_state": ["The learned potential PET-MAD, first guess at the structure, which DFT may not use (28 atoms): 16 s on 4 vCPUs (AMD EPYC).", "r²SCAN+rVV10 single point, 2 runs (28 atoms): 15 s (12 k-points, spin-polarised) and 17 s (48 k-points) on 16 vCPUs (AMD EPYC).", "r²SCAN+rVV10 relaxation (28 atoms, 12 k-points, 5 steps): 13 s on 16 vCPUs (AMD EPYC).", "r²SCAN+rVV10 single point with band energies, 3 runs (28 atoms, 12 k-points): from 20 s (bands at 44 k-points) to 27 s (bands at 46 k-points) on 16 vCPUs (AMD EPYC), summing to 72 s.", "Together these used 32 vCPU-minutes."]}}